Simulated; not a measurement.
{"formula": "KGd2AgSe4", "space_group": "Cmcm", "property": "altermagnetism and spin splitting", "method": {"name": "r²SCAN+rVV10", "program": "dft", "known_error": "Its classing of a given order agreed with a second analysis for all 137 antiferromagnets in our tests, so it is as sure as the calculated order and structure."}, "notes": ["In the calculated order, spins are opposed in all of the Gd–Gd pairs at 4.17 Å and in none at 4.20 Å. The real crystal's pattern can be another.", "The remaining notes are on the crystal's structure and ground state.", "The gap in r²SCAN+rVV10 is typically 20 to 30% too narrow, by our tests.", "r²SCAN+rVV10 can choose the wrong magnetic order, or give one to a crystal that really has none."], "structure": {"cell": {"a": 4.197, "b": 13.932, "c": 14.684}, "sites": [["K", "4c", 0, 0.1206, 0.25], ["Ag", "4c", 0, 0.8408, 0.25], ["Gd", "8f", 0, 0.368, 0.0671], ["Se", "4a", 0, 0, 0], ["Se", "4c", 0, 0.4499, 0.25], ["Se", "8f", 0, 0.2683, 0.6058]], "relaxed_in": "r²SCAN+rVV10", "starting_structure": "a calculated one, made by putting other elements into a structure from the Materials Project or the Crystallography Open Database and relaxing it with the learned potential PET-OMat"}, "values": {"is_altermagnet": false, "largest_spin_moment_within_a_sphere_μB": 6.99, "best_other_order_less_best_altermagnet_meV_per_magnetic_atom": -3.3}, "ground_state": {"method": "r²SCAN+rVV10", "program": "dft", "energy_above_hull_meV_per_atom": 11, "magnetic_order": "antiferromagnetic"}, "notes_on_the_results": {"notes": ["It isn't an altermagnet, since an inversion takes one spin's atoms to the other's, which makes the two spins' bands the same at every k-point. Of the orders that were searched, the best altermagnet lies 3.3 meV per Gd higher. That compares the best order of each sort on the structure and k-points of the search's rougher runs, and so leaves out what each gains by relaxing."]}}